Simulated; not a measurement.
{"formula": "SrMgF4", "space_group": "P2_1", "property": "an insulator's quasiparticle gap, as photoemission measures it", "method": {"name": "G₀W₀, starting from the crystal as relaxed in r²SCAN", "program": "dft", "settings": {"start": "r²SCAN"}, "as_run": ["G₀W₀ from r²SCAN, by the DFT code, on the structure that r²SCAN relaxed in the DFT code, with the screening's full dependence on frequency and without spin–orbit coupling or phonons."], "by_quantity": ["band gap, least direct gap: G₀W₀ from r²SCAN"], "in_general": "One step of many-body perturbation theory corrects a starting functional's band edges for screened exchange and correlation. Excitons, phonons and spin–orbit coupling, which usually lower absorption edges, are left out. Started from r²SCAN it averaged 0.1 eV above 24 simple solids' measured gaps, and started from HSE06 0.3, scattering by 0.2. From r²SCAN, shallow filled d levels left gaps too narrow, by 1.4 eV in CuCl and 0.5 in ZnO, probably partly because our basis is incomplete. The DFT code calculates the quasiparticle levels. Our own scripts extrapolate them in plane waves and k-points, interpolate the corrections onto the crystal's denser bands, and for heavy atoms may estimate spin–orbit coupling from its effect in r²SCAN.", "caveats": ["Leaving out phonons usually makes such a gap too wide, but G₀W₀ itself can fall short here, and the two errors then partly cancel: against measured gaps with the phonons' narrowing removed, G₀W₀ from r²SCAN was 0.3 eV too narrow in MgO and 0.9 in LiF."]}, "notes": ["G₀W₀ from r²SCAN, by the DFT code, on the structure that r²SCAN relaxed in the DFT code, with the screening's full dependence on frequency and without spin–orbit coupling or phonons."], "caution": "Some of these results are doubtful; see the notes after them.", "structure": {"cell": {"a": 7.473, "b": 16.888, "c": 7.801, "beta": 105}, "sites": [["Sr", "2a", 0.1576, 0, 0.1632], ["Sr", "2a", 0.1521, 0.67, 0.6604], ["Sr", "2a", 0.1681, 0.3349, 0.6652], ["Sr", "2a", 0.1821, 0.6799, 0.1679], ["Sr", "2a", 0.2151, 0.0187, 0.683], ["Sr", "2a", 0.2318, 0.3542, 0.1828], ["Mg", "2a", 0.3263, 0.8596, 0.4563], ["Mg", "2a", 0.3262, 0.8571, 0.9559], ["Mg", "2a", 0.3319, 0.1936, 0.9598], ["Mg", "2a", 0.3387, 0.1927, 0.4557], ["Mg", "2a", 0.3383, 0.5245, 0.4621], ["Mg", "2a", 0.3428, 0.5251, 0.9584], ["F", "2a", 0.0892, 0.9198, 0.8712], ["F", "2a", 0.0958, 0.5839, 0.3864], ["F", "2a", 0.0984, 0.9248, 0.4287], ["F", "2a", 0.1006, 0.2591, 0.9276], ["F", "2a", 0.113, 0.2598, 0.3744], ["F", "2a", 0.1118, 0.5888, 0.9134], ["F", "2a", 0.16, 0.7656, 0.4276], ["F", "2a", 0.171, 0.1002, 0.4007], ["F", "2a", 0.172, 0.4334, 0.9029], ["F", "2a", 0.177, 0.0989, 0.9388], ["F", "2a", 0.2124, 0.4256, 0.446], ["F", "2a", 0.2091, 0.756, 0.9098], ["F", "2a", 0.275, 0.1906, 0.6921], ["F", "2a", 0.2763, 0.859, 0.1942], ["F", "2a", 0.3372, 0.5467, 0.7099], ["F", "2a", 0.3495, 0.507, 0.2118], ["F", "2a", 0.3821, 0.8705, 0.7192], ["F", "2a", 0.3841, 0.2072, 0.2193], ["F", "2a", 0.4206, 0.9723, 0.4557], ["F", "2a", 0.4237, 0.9681, 0.0051], ["F", "2a", 0.4312, 0.3054, 0.9497], ["F", "2a", 0.4344, 0.634, 0.4464], ["F", "2a", 0.4515, 0.2982, 0.5249], ["F", "2a", 0.4521, 0.63, 0.0381]], "relaxed_in": "r²SCAN", "starting_structure": "a measured one from the Crystallography Open Database"}, "values": {"band_gap_by_G₀W₀_from_r²SCAN_in_eV": 11.58, "least_direct_gap_by_G₀W₀_from_r²SCAN_in_eV": 11.58, "excess_of_the_least_direct_gap_over_the_band_gap_by_G₀W₀_from_r²SCAN_in_eV": 0}, "notes_on_the_results": {"notes": ["Band gap by G₀W₀: 11.58 eV, direct, at Γ. Other k-points, in another valley or along a flat band, lie so near an edge in energy that whether the gap is direct is too close to tell. Taken at face value, the valence band is 0.02 eV lower at the zone-boundary point k = (0, 0, 0.5) than at Γ. Here k is in the reciprocal axes of the conventional cell.", "In r²SCAN, G₀W₀'s two edge states lie 7.72 eV apart. With bare exact exchange in place of r²SCAN's exchange and correlation they would lie 19.1 eV apart, so screening takes back 7.5 eV. The quasiparticles' weights Z are 0.82 at the top and 0.90 at the bottom.", "Convergence: 6 k-points, with the screening and the empty bands cut off at 100 eV, give an unconverged 10.80 eV. Extrapolating the mesh, from 3 and 6 points, changes that by −0.02 eV. Extrapolating the basis, by runs with harder PAW files and cutoffs of up to 260 eV on a coarser mesh, and by a remainder that is fitted to higher cutoffs in small cells, changes it by +0.80 eV. The numerical error is about ±0.16 eV, mostly from the basis.", "Leaving out phonons usually makes such a gap too wide, but G₀W₀ itself can fall short here, and the two errors then partly cancel: against measured gaps with the phonons' narrowing removed, G₀W₀ from r²SCAN was 0.3 eV too narrow in MgO and 0.9 in LiF. Spin–orbit coupling changes r²SCAN's gap by under 0.02 eV."], "on_the_method": {"caveats": ["The numerical error is about ±0.16 eV, mostly from the basis."], "uncertainty_of_the_calculation": {"band gap": "0.16 eV"}}}, "run_times": {"this_calculation": ["G₀W₀@r²SCAN quasiparticle energies with their ground state, 4 runs (72 atoms): from 1.7 min (3 k-points, 2,447 bands, 100 eV screening cutoff) to 30 min (2 k-points, 9,340 bands, 260 eV screening cutoff) on 60 vCPUs, summing to 41 min.", "G₀W₀@r²SCAN quasiparticle energies with their ground state, 2 runs (72 atoms, 2 k-points): 50 s (2,447 bands, 100 eV screening cutoff) and 87 s (2,611 bands, 105 eV screening cutoff) on 16 vCPUs (AMD EPYC).", "r²SCAN single point with band energies (72 atoms, 12 k-points, bands at 3 k-points): 26 s on 16 vCPUs (AMD EPYC).", "r²SCAN+SOC single point with band energies (72 atoms, 12 k-points, with a search for the band edges over many further k-points): 4.3 min on 16 vCPUs (Intel Xeon).", "Together these used 43 vCPU-hours."]}}